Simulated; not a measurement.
{"formula": "Ba2Ag3ZnGa4", "space_group": "P-4m2", "property": "electric field gradients and quadrupole couplings", "method": {"name": "r²SCAN", "program": "dft", "known_error": "In our tests on 74 crystals, 83 quadrupole couplings of various elements lay typically 10% from the measured ones, and within 25% four times in five, though small ones can be far off."}, "notes": ["The gradients are for atoms at rest. Vzz is the tensor's principal value of largest size. A coupling is the size of eQVzz/h, for the isotope's tabulated quadrupole moment Q (Stone, IAEA, INDC(NDS)-0833, 2021). A site's number counts its element's sites in the structure's order."], "caution": "Some of these results are doubtful; see the notes after them.", "structure": {"cell": {"a": 4.62, "c": 10.847}, "sites": [["Ba", "2g", 0, 0.5, 0.2493], ["Ag", "1a", 0, 0, 0], ["Ag", "2g", 0, 0.5, 0.6283], ["Zn", "1b", 0.5, 0.5, 0], ["Ga", "1c", 0.5, 0.5, 0.5], ["Ga", "1d", 0, 0, 0.5], ["Ga", "2g", 0, 0.5, 0.8799]], "relaxed_in": "r²SCAN", "starting_structure": "a calculated one from the Alexandria database"}, "values": {"sites": {"Ba": {"Vzz_1e21_V_per_m2": 2.17, "asymmetry": 0.55, "isotope": "137Ba", "quadrupole_coupling_size_MHz": 12.4, "highest_NQR_line_MHz": 6.49}, "Ag1": {"Vzz_1e21_V_per_m2": 5.33, "asymmetry": 0.0}, "Ag2": {"Vzz_1e21_V_per_m2": -0.94, "asymmetry": 0.42}, "Zn": {"Vzz_1e21_V_per_m2": 0.2, "asymmetry": 0.0, "isotope": "67Zn", "quadrupole_coupling_size_MHz": 0.593, "highest_NQR_line_MHz": 0.178}, "Ga1": {"Vzz_1e21_V_per_m2": -3.7, "asymmetry": 0.0, "Vzz_axis": "along c", "isotope": "69Ga", "quadrupole_coupling_size_MHz": 15.3, "highest_NQR_line_MHz": 7.65}, "Ga2": {"Vzz_1e21_V_per_m2": -3.84, "asymmetry": 0.0, "Vzz_axis": "along c", "isotope": "69Ga", "quadrupole_coupling_size_MHz": 15.9, "highest_NQR_line_MHz": 7.93}, "Ga3": {"Vzz_1e21_V_per_m2": -2.34, "asymmetry": 0.14, "Vzz_axis": "at right angles to c", "isotope": "69Ga", "quadrupole_coupling_size_MHz": 9.69, "highest_NQR_line_MHz": 4.86}}}, "ground_state": {"method": "r²SCAN", "program": "dft", "energy_above_hull_meV_per_atom": 63, "magnetic_order": "none"}, "notes_on_the_results": {"notes": ["By Löwdin's projections, Ga1's p orbital along the axis of Vzz holds 0.81 electrons, and the two across it 0.69 each on average; Ga2's p orbital along the axis of Vzz holds 0.81 electrons, and the two across it 0.70 each on average; Ga3's p orbital along the axis of Vzz holds 0.95 electrons, and the two across it 0.83 each on average. These counts move charge from anions to cations, so they compare only between sites with like neighbours, and to about 0.03 electron. In our tests an imbalance of under 0.2 electron followed the gradient poorly.", "At Ba, Ag1, Ag2 and Zn, a coarser mesh of k-points may change the gradient by up to a quarter, or by 0.04 × 10²¹ V/m² where it is small."]}, "run_times": {"this_property": ["r²SCAN single point with electric field gradients (10 atoms, 1,690 k-points): 28 s on 16 vCPUs (AMD EPYC).", "r²SCAN single point with electric field gradients (10 atoms, 784 k-points): 70 s on 4 vCPUs (AMD EPYC).", "r²SCAN single point (10 atoms, 384 k-points): 56 s on 4 vCPUs (AMD EPYC).", "Together these used 16 vCPU-minutes."]}}